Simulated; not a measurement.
{"formula": "La8AsP3S4", "space_group": "R-3m", "property": "Bader charges", "method": {"name": "r²SCAN+rVV10, with Bader's analysis of the density", "program": "our DFT code", "known_error": "In our tests on over 100 crystals, our DFT code's and VASP's mean charges of an element differed by 0.01 e in the median, and by about 0.3 e at most, in perchlorates, where our DFT code's match a calculation with all the electrons."}, "notes": ["A Bader charge is not an oxidation state: in a salt it's usually smaller, and in an alloy it also counts how the atoms share the space.", "Our own script averages the atoms' charges, and gives any maximum of the density on a bond between two like atoms of a non-metal or metalloid to those atoms.", "Electrons between the atoms, as in an electride, count as an atom's unless the density has a maximum there."], "structure": {"cell": {"a": 8.465, "c": 20.647}, "sites": [["La", "6c", 0, 0, 0.2517], ["La", "18h", 0.1649, 0.8351, 0.5842], ["As", "3a", 0, 0, 0], ["P", "9e", 0.5, 0, 0], ["S", "3b", 0, 0, 0.5], ["S", "9d", 0.5, 0, 0.5]], "relaxed_in": "r²SCAN+rVV10", "starting_structure": "a calculated one from the Alexandria database"}, "values": {"mean_charges_e": {"La": 1.65, "As": -1.75, "P": -1.83, "S": -1.49}, "mean_basin_volumes_Å3": {"La": 22.6, "As": 33.4, "P": 31.8, "S": 29.5}}, "ground_state": {"method": "r²SCAN+rVV10", "program": "our DFT code", "energy_above_hull_meV_per_atom": 3, "magnetic_order": "none"}, "run_times": {"this_property": ["Our DFT code, r²SCAN+rVV10 single point with Bader charges (16 atoms, 8×8×8 k-mesh): 33 s on 16 vCPUs (AMD EPYC)."]}}